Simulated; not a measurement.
{"formula": "Mg2CdZnS4", "space_group": "I-42m", "property": "point defect", "of": {"defect": "In on Cd's site"}, "method": {"name": "r²SCAN supercell at one k-point, searched from several starting structures in PBEsol, corrected for its size, and set against HSE06's band edges", "program": "VASP 6.6.1, with our DFT code for the band edges and the permittivity, and pydefect 0.10.1 for the correction", "known_error": "Twenty donors' levels were 0.15 eV from measured ones on average, but the seven deeper than 0.1 eV were 0.4 off and the worst 1.4; formation energies were 0.5 eV off for Schottky and Frenkel pairs, nearly all in halides, and a like calculation of neutral oxygen vacancies was 0.8 eV off."}, "notes": ["Charges from +1 to −1 were calculated, in a supercell of 48 atoms whose images lie 10.6 Å apart. There, at one mean-value k-point, away from Γ, VASP relaxed ten defect structures with PBEsol, and then, with r²SCAN, the best at each charge that the defect held. A relaxation stops, often at its first step in the second functional, once it is predicted to gain under 4 meV more in the first or 8 meV in the second, and that gain is counted. One that runs out of steps may have up to 50 meV left. The size correction (after Kumagai and Oba) uses a static permittivity of 7.4 to 7.5 by axis.", "The remaining notes are on the crystal's structure and ground state.", "The gap in r²SCAN is typically 20 to 30% too narrow, by our tests."], "caution": "Some of these results are doubtful; see the notes after them.", "structure": {"cell": {"a": 5.669, "c": 11.184}, "sites": [["Mg", "4d", 0, 0.5, 0.25], ["Cd", "2a", 0, 0, 0], ["Zn", "2b", 0, 0, 0.5], ["S", "8i", 0.2348, 0.2348, 0.3748]], "relaxed_in": "r²SCAN", "starting_structure": "a calculated one from the Alexandria database"}, "values": {"host_band_gap_eV": 3.46, "stable_charges": [1, 0], "further_charges_may_be_stable": true, "transition_levels": [{"charges": "+1/0", "above_valence_band_eV": null, "below_conduction_band_eV": null}], "formation_energy_with_fermi_level_at_valence_band_top_eV": {"+1": -1.98, "0": null, "-1": 4.46}, "formation_energy_with_fermi_level_in_mid_gap_eV": -0.25, "growth_for_these_energies": {"favours_the_defect": "most", "chemical_potentials_from_elements_at_0_K_eV": {"In": 0.0, "Cd": -0.21}, "in_equilibrium_with": ["the phases into which the crystal would decompose, in its place", "solid CdS from the Materials Project", "solid InS from the Materials Project"]}, "unpaired_electrons": {"+1": 0, "0": 1}}, "ground_state": {"method": "r²SCAN", "program": "our DFT code", "energy_above_hull_meV_per_atom": 22, "magnetic_order": "none"}, "notes_on_the_results": {"notes": ["Aligned by the mean electrostatic potential, HSE06's valence-band top lies 0.44 eV below r²SCAN's, and its conduction-band bottom 0.12 eV above r²SCAN's, whose gap is 2.90 eV with the supercell's settings. Unless it is said below, a deep level stays put while those edges move, so its depth changes by that edge's shift.", "It isn't known whether the defect can turn negative.", "At a charge of +1, it has 4 S at 2.49 Å, where Cd had 4 S at 2.55 Å. At a charge of 0 the defect has the localised electron. 41% of its orbital is on one In, with 50% in all on four S nearby. The In's 4 bonds to S, of 2.49 Å, lengthen by 0.19 Å.", "At a charge of −1 it or the atoms near it can rearrange, but the best such structure that was found misses being stable by 0.34 eV where it comes nearest: it has 4 S at 2.82 to 2.91 Å, where Cd had 4 S at 2.55 Å, and lies 0.6 Å off the site.", "These energies put the crystal 22 meV per atom above its competing phases of other formulas, which is within the functional's error, so it is taken as level with them, which narrows the chemical potentials' range or fixes them.", "The following capture's numbers are only for information, and aren't settled, since the energy of one of its two charges isn't. At a charge of 0 the defect can capture a hole from the valence-band top, which frees 2.65 eV. The atoms then move, by 2.6 amu^½ Å in mass-weighted distance, and give 0.85 eV to phonons, so the emission peaks at 1.80 eV. Of that relaxation, 0.16 eV is the correction for the cell's size, mostly for the ions' polarisation beyond it. The motion and its forces are only those within the cell. By the forces that set off that motion, the phonons' mean energy is 32 meV, and so the Huang–Rhys factor is 27. That makes the band 0.39 eV wide at half its height in the cold, and 0.52 eV at 300 K. The two states' parabolas cross 0.95 eV up, which is the classical barrier to capture without light. Any error in HSE06's gap passes into these energies.", "At a charge of 0 the electron is loosely trapped. In our tests such ones came out up to 1.1 eV deeper than in HSE06, so that charge's energy and levels aren't settled.", "These numbers aren't settled, and are only for information. With the Fermi level at the valence-band top, the formation energy came out at 0.67 eV at a charge of 0. A localised carrier's energy is from an orbital of the distorted cell without it, and moves with its band edge from r²SCAN to HSE06. Counted from the valence-band top, the runs put the level (+1/0) at 2.65 eV.", "With the Fermi level less than 1.98 eV above the valence-band top its energy is below zero, so it would form until it had pushed the Fermi level back.", "Only the nearest neighbours are listed, so longer bonds may be left out. HSE06 often makes so wide a gap too narrow, by a few tenths of an eV or, in the widest, by over 2 eV, so levels may lie further from one edge or both than is given, and one just inside the true gap may be missed. The edges' error also passes into the formation energies of charged states, and of those with a shallow or localised carrier."]}, "run_times": {"this_property": ["Our DFT code, r²SCAN single point (8 atoms, 75 k-points): 8 s on 4 vCPUs (AMD EPYC).", "Our DFT code, HSE06 single point (8 atoms, 75 k-points): 28 s on 16 vCPUs (AMD EPYC).", "Our DFT code, r²SCAN single point with band energies (8 atoms, 5×5×5 k-mesh, bands at 4 k-points): 10 s on 4 vCPUs (AMD EPYC).", "Our DFT code, r²SCAN DFPT Γ-point phonons, permittivity and Born charges with their ground state (8 atoms, 75 k-points, further k-points of its own for the field's response): 15 s on 16 vCPUs (AMD EPYC).", "pydefect, finite-size charge corrections, 15 runs: 2 to 3 s each on 4 vCPUs (Intel Xeon), summing to 33 s.", "Its runs, timed or not, include those on the perfect crystal, and any on an element, but not those behind its hull of competing phases."]}}